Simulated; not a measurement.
{"formula": "Li2O2", "space_group": "Immm", "property": "Seebeck coefficient against doping and temperature", "of": {"carriers": "electrons"}, "method": {"name": "Boltzmann equation at a constant relaxation time, on r²SCAN's bands with spin–orbit coupling", "program": "The DFT code and BoltzTraP2 26.3.1", "known_error": "In our only tests with gaps over 1 eV in r²SCAN, on three oxides and TiCoSb, whose gaps reach 2.2 eV, it fell short of all 14 measured coefficients, typically by a third."}, "notes": ["BoltzTraP2 interpolated the bands from 695 k-points that symmetry leaves distinct, and misses further points near the edges by about 1 meV.", "Each mass is that of one parabolic band with as many electrons and the same conductivity or Seebeck coefficient.", "While one sign of carrier conducts, the coefficient depends on how the relaxation time changes with energy, and not on its length. The second set of values has scattering in proportion to the density of states, which in doped crystals missed measurements by more, nearly always falling short, and sometimes had the wrong sign.", "Doping only moves the Fermi level in the static crystal's bands, which is crude at 10²¹ per cm³. Phonon drag and polarons are left out, and whether the crystal can be so doped or so heated isn't calculated.", "The remaining notes are on the crystal's structure and ground state.", "The gap in r²SCAN is typically 20 to 30% too narrow, by our tests."], "caution": "Some of these results are doubtful; see the notes after them.", "structure": {"cell": {"a": 3.053, "b": 4.148, "c": 5.325}, "sites": [["Li", "4i", 0, 0, 0.2821], ["O", "4g", 0, 0.3184, 0]], "relaxed_in": "r²SCAN", "starting_structure": "a guess, made by putting other elements into another crystal's structure, and relaxing or resizing it with learned potentials"}, "values": {"net_doping_per_cm3": [1e+18, 1e+19, 1e+20, 1e+21], "seebeck_coefficient_microvolt_per_K": {"300 K": [-603, -406, -218, -80], "600 K": [-704, -506, -311, -134], "900 K": [-755, -557, -360, -172]}, "seebeck_coefficient_with_scattering_by_density_of_states_microvolt_per_K": {"300 K": [-537, -341, -158, -56], "600 K": [-644, -446, -254, -104], "900 K": [-706, -508, -313, -140]}, "seebeck_coefficient_by_axis_microvolt_per_K": {"a": {"300 K": [-597, -400, -212, -73], "600 K": [-693, -494, -299, -122], "900 K": [-739, -541, -344, -154]}, "b": {"300 K": [-606, -409, -221, -82], "600 K": [-708, -510, -315, -137], "900 K": [-760, -562, -364, -176]}, "c": {"300 K": [-569, -371, -179, -17], "600 K": [-636, -438, -240, -52], "900 K": [-673, -474, -276, -82]}}, "conductivity_over_relaxation_time_1e18_per_ohm_m_s": {"300 K": [0.037, 0.37, 3.6, 34], "600 K": [0.035, 0.35, 3.5, 33], "900 K": [0.034, 0.34, 3.4, 33]}, "conductivity_over_relaxation_time_by_axis_1e18_per_ohm_m_s": {"a": {"300 K": [0.015, 0.15, 1.4, 12], "600 K": [0.013, 0.13, 1.3, 12], "900 K": [0.012, 0.12, 1.2, 11]}, "b": {"300 K": [0.09, 0.9, 9.0, 88], "600 K": [0.088, 0.88, 8.8, 87], "900 K": [0.087, 0.87, 8.7, 86]}, "c": {"300 K": [0.0051, 0.051, 0.47, 2.1], "600 K": [0.0032, 0.032, 0.3, 1.7], "900 K": [0.0022, 0.022, 0.21, 1.3]}}, "fermi_level_above_the_conduction_band_bottom_eV": {"300 K": [-0.11, -0.05, 0.02, 0.14], "600 K": [-0.29, -0.17, -0.04, 0.12], "900 K": [-0.48, -0.3, -0.12, 0.1]}, "conductivity_mass_in_electron_masses": {"300 K": [0.77, 0.77, 0.78, 0.83], "600 K": [0.81, 0.81, 0.81, 0.84], "900 K": [0.84, 0.84, 0.84, 0.87]}, "seebeck_mass_in_electron_masses": {"300 K": [2.3, 2.3, 2.4, 2.8], "600 K": [2.5, 2.6, 2.6, 2.6], "900 K": [2.5, 2.5, 2.5, 2.5]}, "highest_power_factor_over_relaxation_time_1e10_W_per_m_K2_s": {"300 K": 23, "600 K": 60, "900 K": 97}, "doping_at_that_power_factor_per_cm3": {"300 K": 6e+20, "600 K": 9e+20, "900 K": 1e+21}, "seebeck_coefficient_at_that_power_factor_microvolt_per_K": {"300 K": -104, "600 K": -145, "900 K": -172}, "gap_of_these_bands_eV": 2.5}, "ground_state": {"method": "r²SCAN", "program": "dft", "energy_above_hull_meV_per_atom": 51, "magnetic_order": "none"}, "notes_on_the_results": {"notes": ["The bands have a gap of 2.50 eV, against a gap of 2.50 eV without spin–orbit coupling.", "Within 0.3 eV of their bottom, the conduction bands have minima at a point near k = (0, 0.51, 0.01) (2 valleys). Here k is in the reciprocal axes of the conventional cell. Valleys with a barrier of under 15 meV between them count as one.", "The values without an axis are for grains of all orientations side by side. It can conduct under 5% as well along c as it does at best, so the coefficient there is of little use.", "The highest power factor is sought among the dopings of 10¹⁷ to 10²¹ per cm³ that give the coefficient the carriers' own sign, and leave the Fermi level within 0.5 eV of the gap. At 900 K it is still rising at one of those limits.", "The remaining notes are on the crystal's structure and ground state.", "The crystal lies 51 meV per atom above another structure of this formula, one from the Materials Project in space group P6_3/mmc."]}, "run_times": {"this_property": ["r²SCAN+SOC single point with band energies (4 atoms, 288 k-points, bands at 188 k-points): 14 s on 4 vCPUs (Intel Xeon).", "r²SCAN+SOC single point with band energies, 2 runs (4 atoms, 288 k-points): 6 s (bands at 261 k-points) and 7 s (bands at 286 k-points) on 16 vCPUs (Intel Xeon).", "BoltzTraP2, band interpolation and Boltzmann transport (4 atoms, 3 bands, 695 irreducible k-points): 16 s on 4 vCPUs (AMD EPYC).", "BoltzTraP2, band interpolation and search for valleys (4 atoms, 3 bands, 695 irreducible k-points): 13 s on 4 vCPUs (AMD EPYC).", "Together these used 6.3 vCPU-minutes."]}}